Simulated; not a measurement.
{"formula": "La2Sn2O7", "space_group": "Fd-3m", "property": "a calculation that gave no result", "of": {"calculation": "band gap's change with temperature"}, "method": {"name": "the non-adiabatic theory of Allen, Heine and Cardona, with r²SCAN's electrons and harmonic phonons from displaced atoms in a supercell", "program": "VASP 6.6.1, and our DFT code for the ground state and the response to a field"}, "notes": ["The remaining notes are on the crystal's structure and ground state.", "The gap in r²SCAN is typically 20 to 30% too narrow, by our tests."], "structure": {"origin_choice": 2, "cell": {"a": 10.728}, "sites": [["La", "16c", 0, 0, 0], ["Sn", "16d", 0.5, 0.5, 0.5], ["O", "8a", 0.125, 0.125, 0.125], ["O", "48f", 0.4201, 0.125, 0.125]], "relaxed_in": "r²SCAN", "starting_structure": "a calculated one from the Materials Project"}, "ground_state": {"method": "r²SCAN", "program": "our DFT code", "energy_above_hull_meV_per_atom": 0, "magnetic_order": "none"}, "notes_on_the_results": {"notes": ["In VASP's runs for the vibrations, its electrons didn't reach self-consistency within our tolerance and number of steps."]}, "run_times": {"this_calculation": ["Our DFT code, r²SCAN single point, 8 runs (22 atoms): from 11 s (3×3×3 k-mesh) to 16 s (5×5×5 k-mesh) on 4 vCPUs (AMD EPYC), summing to 1.9 min.", "Our DFT code, r²SCAN DFPT permittivity and Born charges with their ground state (22 atoms, 3×3×3 k-mesh, further k-points of its own for the field's response): 13 s on 16 vCPUs (AMD EPYC).", "The learned potential PET-MAD, relaxation, and quasi-harmonic phonons in supercells (22-atom unit cell): 3.0 min on 4 vCPUs (AMD EPYC).", "Our DFT code, r²SCAN single point with band energies, 7 runs (22 atoms, 3×3×3 k-mesh, bands at 8 k-points): 12 to 15 s each on 4 vCPUs (AMD EPYC), summing to 93 s.", "The learned potential PET-OMat, relaxation, and quasi-harmonic phonons in supercells (22-atom unit cell): 2.1 min on 4 vCPUs (AMD EPYC)."]}}